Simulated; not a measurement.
{"formula": "BaAg9In2", "space_group": "R-3m", "property": "orbital make-up of the electronic states", "method": {"name": "r²SCAN, with Löwdin's projections of the states", "program": "our DFT code", "known_error": "In our tests on 61 crystals, our DFT code and VASP agreed within 0.05 eV on a centre and 1 point on a share nine times in ten, but another choice of orbitals often changes a share by 10 to 60% of itself, and typically moves a centre by 0.1 eV, or by 0.3 for an early metal's d and 0.7 for a metal's p."}, "notes": ["Our DFT code projects the states on free atoms' orbitals, made orthogonal by Löwdin's method, and our own script averages over energy, so counts and shares are approximate.", "A shell's centre is the mean energy of the middle 80% of its filled states, over all its element's atoms, and its marks are the means around their 10% and 90% points. Its count includes its share of the bonds, so a formally empty shell has one too.", "Energies are from the Fermi level, and states are counted down to −12 eV, or −17 for Ba 5p, In 5s and In 5p. A shell may have gaps between its marks, so its centre is a mean and needn't be a level. Weight in a distant band can pull a mark far out, and the centre too.", "Densities of states are of both spins, and are converged to about 5%, except beside narrow peaks and in dips. Those at the Fermi level are averaged over about 0.1 eV, so beside a steep edge they take in its tail.", "The rest of the states lies in shells that aren't named, such as most elements' outer s, or in no orbital, as between the atoms. Most metals' empty p shells aren't projected on, so their neighbours' counts and shares take in part of that weight.", "The empty d shell of Ba is projected on for the shares, and not for the counts.", "The d shell of Ba is wide enough to take in part of the neighbours' states, so its weight at the Fermi level can be too high.", "These states are calculated without spin–orbit coupling, which would split Ba 5p and In 5p."], "structure": {"cell": {"a": 5.695, "c": 27.026}, "sites": [["Ba", "3a", 0, 0, 0], ["Ag", "3b", 0, 0, 0.5], ["Ag", "6c", 0, 0, 0.3342], ["Ag", "18h", 0.1636, 0.8364, 0.2467], ["In", "6c", 0, 0, 0.1442]], "relaxed_in": "r²SCAN", "starting_structure": "a calculated one from the Alexandria database"}, "values": {"filled_shells": {"Ba 5p": {"electrons_per_atom": 6.0, "centre_eV": -13.98, "lower_mark_eV": -14.1, "upper_mark_eV": -13.5}, "Ag 4d": {"electrons_per_atom": 9.9, "centre_eV": -4.91, "lower_mark_eV": -6.1, "upper_mark_eV": -3.7}, "In 5s": {"electrons_per_atom": 1.5, "centre_eV": -4.89, "lower_mark_eV": -7.6, "upper_mark_eV": -1.5}, "In 5p": {"electrons_per_atom": 2.3, "centre_eV": -2.73, "lower_mark_eV": -6.3, "upper_mark_eV": -0.3}}, "states_at_the_fermi_level_per_eV_per_atom": 0.35, "mean_states_per_eV_per_atom_in_ranges_from_the_fermi_level": {"−1.5 to 0 eV": 0.31, "−0.3 to 0 eV": 0.37, "0 to 0.3 eV": 0.39, "0 to 1.5 eV": 0.34}, "shares_at_the_fermi_level_percent": {"In 5p": 35, "Ba 5d": 17, "Ag 4d": 9, "In 5s": 4, "the rest": 34}, "states_at_the_fermi_level_per_eV_per_atom_of_its_element": {"Ba 5d": 0.73, "Ag 4d": 0.044, "In 5s": 0.093, "In 5p": 0.73}}, "ground_state": {"method": "r²SCAN", "program": "our DFT code", "energy_above_hull_meV_per_atom": 78, "magnetic_order": "none"}, "notes_on_the_results": {"notes": ["Within 1.5 eV of the Fermi level the density of states, per eV and atom and averaged over about 0.1 eV, is highest (0.47) at +0.30 eV. It stays above half of that from −1.48 to +1.23 eV. Within 1.5 eV of the Fermi level it is lowest (0.21) at the lower end of that range."]}, "run_times": {"this_property": ["Our DFT code, r²SCAN single point with density of states, 2 runs (12 atoms, 8×8×8 k-mesh, 14×14×14 k-mesh for the density of states): 48 to 49 s each on 16 vCPUs (AMD EPYC).", "Of these, the runs added for the analysis of the shells (methods run: r²SCAN) used 13 vCPU-minutes.", "Of these, the runs added for the analysis of the Fermi level (methods run: r²SCAN) used 13 vCPU-minutes.", "A calculation may also rest on runs that weren't added for it."]}}